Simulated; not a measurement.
{"formula": "KGe", "space_group": "I4_1/acd", "property": "relaxed structure and formation energy", "method": {"name": "r²SCAN", "program": "dft", "known_error": "On alloys and other crystals with few anions or none in our tests, it missed measured formation enthalpies by 0.05 eV per atom and volumes by 1.5% on average. Its competing phases and elements may have used any of our builds. Put on one zero, their energies agreed within 0.13 meV per atom in nine of ten, but about one magnetic run in fifty ended in another state."}, "notes": ["A learned potential took the relaxation's first steps, and DFT finished it. No distortion of lower symmetry was looked for, except any that an order of spins or orbitals brings, so the crystal may be unstable against one.", "The hull is built from a list of measured and predicted phases of these elements, in the same method. Most of those were relaxed by a learned potential and then loosely by DFT, which in a few left the potential's cell as it was.", "A label such as K1 counts that element's sites, in the structure's order.", "The formation energy is relative to bcc K and diamond Ge.", "A real form can lie above another if it is made at high pressure or temperature. DFT can also misrank two forms, as r²SCAN puts rutile above anatase, and hcp Co above bcc.", "The gap in r²SCAN is typically 20 to 30% too narrow, by our tests."], "structure": {"origin_choice": 2, "cell": {"a": 10.717, "c": 17.425}, "sites": [["K", "16e", 0.1404, 0, 0.25], ["K", "16f", 0.1222, 0.3722, 0.125], ["Ge", "32g", 0.0627, 0.1474, 0.4268]], "relaxed_in": "r²SCAN", "before_relaxation": {"source": "a calculated one from the Materials Project", "space_group": "I4_1/acd", "origin_choice": 2, "cell": {"a": 10.702, "c": 17.395}, "sites": [["K", "16e", 0.1412, 0, 0.25], ["K", "16f", 0.1223, 0.3723, 0.125], ["Ge", "32g", 0.0628, 0.1473, 0.427]]}}, "values": {"formation_energy_eV_per_atom": -0.279, "energy_above_hull_meV_per_atom": 10, "cohesive_energy_eV_per_atom": 2.64, "band_gap_eV": 1.31, "gap_is_direct": false, "least_direct_gap_eV": 1.56, "density_g_per_cm3": 2.97, "volume_Å3_per_atom": 31.27, "magnetic_order": "none", "dimensions_of_bonding": 3, "is_polar": false, "nearest_neighbours_Å": {"Ge–Ge": 2.56, "K–Ge": 3.5}, "neighbours": {"K1": "8 Ge at 3.53 to 3.64 Å and 4 K (2 at 3.62 and 2 at 3.81 Å)", "K2": "6 Ge (2 at 3.50, 2 at 3.52 and 2 at 3.67 Å) and 5 K (2 at 3.62, 1 at 3.70 and 2 at 3.81 Å)", "Ge": "3 Ge (2 at 2.56 and 1 at 2.58 Å) and 7 K at 3.50 to 3.67 Å"}, "lowest_mixture_of_other_formulas": [{"formula": "K11Ge6", "space_group": "Cmcm", "share_of_atoms": 0.704, "formation_energy_eV_per_atom": -0.068, "structure_is_by_analogy": true}, {"formula": "K3Ge17", "space_group": "Fd-3m", "share_of_atoms": 0.296, "formation_energy_eV_per_atom": -0.081, "structure_is_from": "the Materials Project"}], "energy_above_that_mixture_meV_per_atom": -207}, "measured": ["Measured on KGe (cubic, P-43n): density 2.78 g/cm³.", "Measured on KGe (P-43n): volume 32.65 Å³/atom (296 K, diffraction)."], "notes_on_the_results": {"notes": ["The crystal lies 10 meV per atom above another structure of this formula, a measured one (COD 8102917) in space group P-43n. That structure has a formation energy of −0.290 eV per atom and 32.9 Å³ per atom, and is listed with 64 atoms in its primitive cell. On its own mesh of k-points, that structure's gap is 1.3 eV in r²SCAN.", "The relaxed crystal is itself among the listed phases, one from the Materials Project, and the Materials Project or the COD lists a sample in its space group.", "No moments survive from a start with parallel spins.", "The band gap is indirect, from Γ to a point near k = (0.48, 0.48, 0). The least direct gap lies at a point near k = (0.48, 0.48, 0). Here k is in the reciprocal axes of the conventional cell."]}, "run_times": {"relaxation_and_ground_state": ["The learned potential PET-MAD, first guess at the structure, which DFT may not use (32 atoms): 13 s on 4 vCPUs (AMD EPYC).", "r²SCAN single point, 2 runs (32 atoms): 12 s (16 k-points, spin-polarised) and 13 s (75 k-points) on 16 vCPUs (AMD EPYC).", "r²SCAN relaxation (32 atoms, 16 k-points, 2 steps): 8 s on 16 vCPUs (AMD EPYC).", "r²SCAN single point with band energies, 2 runs (32 atoms, 16 k-points): 15 s (bands at 32 k-points) and 33 s (bands at 23 k-points) on 16 vCPUs.", "Together these used 22 vCPU-minutes."]}}